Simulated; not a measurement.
{"formula": "PdGaSn3", "space_group": "C2/m", "property": "orbital make-up of the electronic states", "method": {"name": "r²SCAN, with Löwdin's projections of the states", "program": "our DFT code", "known_error": "In our tests on 61 crystals, our DFT code and VASP agreed within 0.05 eV on a centre and 1 point on a share nine times in ten, but another choice of orbitals often changes a share by 10 to 60% of itself, and typically moves a centre by 0.1 eV, or by 0.3 for an early metal's d and 0.7 for a metal's p."}, "notes": ["Our DFT code projects the states on free atoms' orbitals, made orthogonal by Löwdin's method, and our own script averages over energy, so counts and shares are approximate.", "A shell's centre is the mean energy of the middle 80% of its filled states, over all its element's atoms, and its marks are the means around their 10% and 90% points. Its count includes its share of the bonds, so a formally empty shell has one too.", "Energies are from the Fermi level, and states are counted down to −12 eV, or −17 for Ga 4s, Ga 4p, Sn 5s and Sn 5p. A shell may have gaps between its marks, so its centre is a mean and needn't be a level. Weight in a distant band can pull a mark far out, and the centre too.", "Densities of states are of both spins, and are converged to about 5%, except beside narrow peaks and in dips. Those at the Fermi level are averaged over about 0.1 eV, so beside a steep edge they take in its tail.", "The rest of the states lies in shells that aren't named, such as most elements' outer s, or in no orbital, as between the atoms. Most metals' empty p shells aren't projected on, so their neighbours' counts and shares take in part of that weight.", "These states are calculated without spin–orbit coupling, which would split Sn 5p.", "The remaining notes are on the crystal's structure and ground state.", "r²SCAN puts grey tin, the reference for Sn, about 0.1 eV per atom too far below white tin, the metal (against the real difference in Mehl et al., arXiv:2010.07168). So a metal's formation energy can be about 0.1 eV too high for each Sn atom, as our fit to measured intermetallics also finds, with a wide scatter. That changes its energy above the hull only where elemental Sn is a competing phase."], "values": {"filled_shells": {"Pd 4d": {"electrons_per_atom": 9.3, "centre_eV": -3.98, "lower_mark_eV": -5.6, "upper_mark_eV": -2.5}, "Ga 4s": {"electrons_per_atom": 1.3, "centre_eV": -5.99, "lower_mark_eV": -9.6, "upper_mark_eV": -1.3}, "Ga 4p": {"electrons_per_atom": 1.9, "centre_eV": -4.15, "lower_mark_eV": -9.1, "upper_mark_eV": -0.8}, "Sn 5s": {"electrons_per_atom": 1.6, "centre_eV": -6.84, "lower_mark_eV": -10.1, "upper_mark_eV": -1.9}, "Sn 5p": {"electrons_per_atom": 2.3, "centre_eV": -3.41, "lower_mark_eV": -8.2, "upper_mark_eV": -0.7}}, "states_at_the_fermi_level_per_eV_per_atom": 0.31, "mean_states_per_eV_per_atom_in_ranges_from_the_fermi_level": {"−1.5 to 0 eV": 0.4, "−0.3 to 0 eV": 0.31, "0 to 0.3 eV": 0.42, "0 to 1.5 eV": 0.43}, "shares_at_the_fermi_level_percent": {"Sn 5p": 51, "Sn 5s": 16, "Ga 4p": 14, "Pd 4d": 9, "Ga 4s": 5, "the rest": 5}, "states_at_the_fermi_level_per_eV_per_atom_of_its_element": {"Pd 4d": 0.14, "Ga 4s": 0.082, "Ga 4p": 0.21, "Sn 5s": 0.082, "Sn 5p": 0.26}}, "structure": {"cell": {"a": 10.38, "b": 8.651, "c": 6.477, "beta": 127.15}, "sites": [["Pd", "4i", 0.2449, 0, 0.1186], ["Ga", "4i", 0.0546, 0, 0.2524], ["Sn", "4i", 0.4279, 0, 0.6702], ["Sn", "8j", 0.1972, 0.1947, 0.7242]], "relaxed_in": "r²SCAN", "starting_structure": "a calculated one from the Alexandria database"}, "ground_state": {"method": "r²SCAN", "program": "our DFT code", "energy_above_hull_meV_per_atom": 158, "magnetic_order": "none"}, "notes_on_the_results": {"notes": ["Within 1.5 eV of the Fermi level the density of states, per eV and atom and averaged over about 0.1 eV, is highest (0.50) at −1.30 eV. Within 1.5 eV of the Fermi level it is lowest (0.30) at −0.10 eV."]}, "run_times": {"this_property": ["Our DFT code, r²SCAN single point with density of states (10 atoms, 252 k-points, 1,573-point k-mesh for the density of states): 65 s on 16 vCPUs (Intel Xeon)."]}}